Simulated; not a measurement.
{"property": "how strain changes a point defect's energies", "host": "zinc-blende CdTe", "formula": "CdTe", "defect": "Zr on a site of Cd", "symbol": "Zr_Cd", "method": "Plane-wave PAW DFT, in a supercell of 256 sites with one k-point away from Γ, Gaussian smearing of 0.01 eV and no symmetry, at 0 K and without vibrations, dispersion or spin–orbit coupling. Each charge starts from its own lowest site, structure and spin, which a search of many sites, rebonded shapes and random moves had found in r²SCAN and HSE06, without strain. HSE06 relaxed the atoms to 0.005 eV/Å without strain, and to 0.01 at each strain of the series. DD-r²SCAN and r²SCAN each moved the atoms again, without strain. Each method has its own lattice and elastic constants, and its cutoff's middle is 390 eV in HSE06, 450 eV in DD-r²SCAN and 450 eV in r²SCAN. DD-r²SCAN is a dielectric-dependent global hybrid on r²SCAN, whose 13.3% of exact exchange is the inverse of r²SCAN's optical permittivity. Each relaxed cell was searched for lower electronic states, with an open shell's net spin held. A strained one starts from the unstrained structure and magnetic order, so another form may come lower under strain. Dipoles come from the stress less the perfect supercell's, averaged over the defect's own symmetry. Charged formation energies have Kumagai and Oba's correction, with r²SCAN's static permittivity and its slope in the strain. Their dipoles take the band edge's own slope, in place of the program's estimated offset.", "known_error": "Against measurements, and as a share of their mean size, HSE06 missed the volumes of 12 dopants in Si, Ge, GaAs and diamond by 20% on average, the pressure shifts of 16 levels in Si, Ge, GaAs and InP by 19%, and the traceless dipoles of 6 defects in Si and diamond by 26%, with every clear sign right. Most of those levels' shifts are largely the band's own. No other host was checked, and so no oxide or nitride.", "definitions": "Strain and stress are positive in tension. The conventional cell's a lies along x and its b in the plane of x and y, and tensors are listed as xx, yy, zz, yz, xz and xy. The elastic dipole is minus the formation energy's slope in the strain, with the atoms' chemical potentials fixed. The relaxation volume is that energy's slope in the pressure, where 1 Å³ is 6.24 meV/GPa. It's the crystal's change of volume at a fixed number of sites. An atom's listed neighbours are only its nearest, and may leave out bonds that are over about a tenth longer. A charged defect's values depend on where its electrons go, and have the Fermi level tied to the valence band's top unless they name the conduction band. Where a strain splits either edge, dipoles and slopes take its mean, while the series takes the highest valence state and the lowest conduction one. Under biaxial strain the crystal is a film on the named plane with a free face, and under uniaxial stress a bar along the named direction with free sides, both by linear elasticity. Slopes are for the printed orientation under each equivalent plane or direction. The series takes at each sign the one that lowers the energy most, as if the defect could turn. Each charge is oriented and turned by itself, so the difference of two charges' printed slopes needn't be a level's.", "notes": [], "host_crystal": {"space_group": "F-43m", "a_b_c_Å": {"HSE06": [6.564, 6.564, 6.564], "DD-r²SCAN": [6.542, 6.542, 6.542], "r²SCAN": [6.557, 6.557, 6.557]}, "volume_per_atom_Å3": {"HSE06": 35.35, "DD-r²SCAN": 34.99, "r²SCAN": 35.25}, "bulk_modulus_GPa": {"HSE06": 40, "DD-r²SCAN": 42, "r²SCAN": 40}, "elastic_constants_in_HSE06_GPa": {"C11": 52, "C12": 33, "C44": 20}, "band_gap_eV": {"HSE06": 1.5, "DD-r²SCAN": 1.83, "r²SCAN": 1.17}, "gap_under_pressure_meV_per_GPa": {"HSE06": 86.0, "DD-r²SCAN": 83.7, "r²SCAN": 79.7}, "dipole_to_add_per_unit_charge_for_the_conduction_band_in_HSE06_eV": [3.4, 3.4, 3.4, 0.0, 0.0, 0.0]}, "states": [{"charge": 2, "net_spin_μB": 0, "structure_in_HSE06": {"point_group_within_0.04_Å": "-43m", "in_words": "One Zr has 4 Te at 2.77 Å, and lies on a site of Cd, which in the perfect crystal has 4 neighbours at a mean 2.84 Å.", "nearest_atoms_Å": ["Zr 0.00 0.00 0.00", "Te -1.60 -1.60 -1.60", "Te 1.60 1.60 -1.60", "Te 1.60 -1.60 1.60", "Te -1.60 1.60 1.60"]}, "Bader_charges_and_volumes_in_HSE06": "Zr +1.80 e and 18.9 Å³; the perfect host's Cd +0.63 e and 24.9 Å³; the perfect host's Te -0.63 e and 45.7 Å³", "elastic_dipole_eV": {"HSE06": [4.7, 4.7, 4.7, 0.0, 0.0, 0.0], "DD-r²SCAN": [4.9, 4.9, 4.9, 0.0, 0.0, 0.0], "r²SCAN": [4.7, 4.7, 4.7, 0.0, 0.0, 0.0]}, "relaxation_volume_Å3": {"HSE06": 19.1, "DD-r²SCAN": 18.8, "r²SCAN": 18.5}, "relaxation_volume_with_the_Fermi_level_at_the_conduction_band_Å3": {"HSE06": 46.6, "DD-r²SCAN": 45.6, "r²SCAN": 44.0}, "slopes_of_the_formation_energy": {"meV_per_%_of_biaxial_strain": {"(0 0 1), (0 1 0), (1 0 0)": {"HSE06": -33, "DD-r²SCAN": -32, "r²SCAN": -30}}, "meV_per_%_of_strain_under_uniaxial_stress": {"[1 1 0], [1 -1 0], [1 0 -1], [0 1 1], [0 1 -1], [1 0 1]": {"HSE06": -16, "DD-r²SCAN": -16, "r²SCAN": -15}}}}, {"charge": 1, "net_spin_μB": 1, "structure_in_HSE06": {"point_group_within_0.04_Å": "-42m", "in_words": "One Zr has 4 Te at 2.83 Å, and lies on a site of Cd, which in the perfect crystal has 4 neighbours at a mean 2.84 Å. The largest moments, in μB, are 0.80 on Zr.", "nearest_atoms_Å": ["Zr 0.00 0.00 0.00", "Te -1.62 -1.66 -1.62", "Te 1.63 1.66 -1.62", "Te 1.63 -1.66 1.62", "Te -1.62 1.66 1.62"]}, "Bader_charges_and_volumes_in_HSE06": "Zr +1.60 e and 21.2 Å³", "elastic_dipole_eV": {"HSE06": [2.2, 2.9, 2.2, 0.0, 0.0, 0.0], "DD-r²SCAN": [2.5, 3.2, 2.5, 0.0, 0.0, 0.0], "r²SCAN": [2.3, 3.0, 2.3, 0.0, 0.0, 0.0]}, "relaxation_volume_Å3": {"HSE06": 10.0, "DD-r²SCAN": 10.4, "r²SCAN": 10.1}, "relaxation_volume_with_the_Fermi_level_at_the_conduction_band_Å3": {"HSE06": 23.8, "DD-r²SCAN": 23.8, "r²SCAN": 22.9}, "slopes_of_the_formation_energy": {"meV_per_%_of_biaxial_strain": {"(0 0 1), (1 0 0)": {"HSE06": -23, "DD-r²SCAN": -24, "r²SCAN": -22}, "(0 1 0)": {"HSE06": -6, "DD-r²SCAN": -6, "r²SCAN": -5}}, "meV_per_%_of_strain_under_uniaxial_stress": {"[1 1 0], [1 -1 0], [0 1 1], [0 1 -1]": {"HSE06": -11, "DD-r²SCAN": -12, "r²SCAN": -11}, "[1 0 -1], [1 0 1]": {"HSE06": -3, "DD-r²SCAN": -3, "r²SCAN": -2}}}}], "levels": [{"transition": "(+2/+1)", "above_the_valence_band_eV": {"HSE06": 0.85, "DD-r²SCAN": 0.94, "r²SCAN": 0.72}, "growth_of_its_distance_from_the_valence_band_meV_per_GPa": {"HSE06": -57, "DD-r²SCAN": -52, "r²SCAN": -53}, "growth_of_its_distance_from_the_conduction_band_meV_per_GPa": {"HSE06": 143, "DD-r²SCAN": 136, "r²SCAN": 132}}], "agreement_of_the_methods": "Each of the defect's volumes and slopes has 3 methods. Of the 10 that aren't close to zero, they agree on every sign, and their range is a median 6% of the largest size. They agree on the order of the charges' volumes.", "series_in_HSE06": {"hydrostatic_pressure": {"volume_change_%": [-1.5, 0.0, 1.5], "pressure_GPa": [0.61, 0.0, -0.57], "band_gap_eV": [1.552, 1.501, 1.45], "charge_+2": {"change_in_formation_energy_meV": [72, 0, -70], "the_same_at_the_conduction_band_meV": [175, 0, -172], "mean_distance_from_Zr_to_its_4_nearest_Te_Å": [2.763, 2.77, 2.777]}, "charge_+1": {"change_in_formation_energy_meV": [38, 0, -36], "the_same_at_the_conduction_band_meV": [89, 0, -87], "mean_distance_from_Zr_to_its_4_nearest_Te_Å": [2.826, 2.835, 2.844]}, "(+2/+1)_above_the_valence_band_eV": [0.82, 0.854, 0.888]}, "biaxial_strain_on_(0 0 1)_unless_another_is_named": {"strain_%": [-2.0, -1.0, 0.0, 1.0, 2.0], "stress_GPa": [-0.88, -0.43, 0.0, 0.41, 0.79], "volume_change_per_unit_strain": 0.7, "band_gap_eV": [1.487, 1.497, 1.501, 1.427, 1.356], "rise_of_the_valence_top_beyond_its_mean_slope_meV": [56, 27, 0, 48, 92], "what_spin–orbit_coupling_would_add_to_that_rise_meV": [2, 1, 0, -23, -43], "charge_+2": {"change_in_formation_energy_meV": [169, 84, 0, 61, 109], "the_same_at_the_conduction_band_meV": [141, 77, 0, -86, -180], "mean_distance_from_Zr_to_its_4_nearest_Te_Å": [2.764, 2.766, 2.77, 2.773, 2.777]}, "charge_+1": {"plane": ["(0 1 0)", "(0 1 0)", null, "(0 0 1)", "(0 0 1)"], "change_in_formation_energy_meV": [62, 32, 0, 23, 38], "the_same_at_the_conduction_band_meV": [49, 28, 0, -50, -107], "mean_distance_from_Zr_to_its_4_nearest_Te_Å": [2.828, 2.831, 2.835, 2.84, 2.846]}, "(+2/+1)_above_the_valence_band_eV": [0.747, 0.801, 0.854, 0.816, 0.782]}, "uniaxial_stress_along_[1 1 0]_unless_another_is_named": {"strain_%": [-1.0, 0.0, 1.0], "stress_GPa": [-0.42, 0.0, 0.41], "volume_change_per_unit_strain": 0.35, "band_gap_eV": [1.472, 1.501, 1.464], "rise_of_the_valence_top_beyond_its_mean_slope_meV": [40, 0, 24], "what_spin–orbit_coupling_would_add_to_that_rise_meV": [-18, 0, -5], "charge_+2": {"change_in_formation_energy_meV": [94, 0, 30], "the_same_at_the_conduction_band_meV": [37, 0, -43], "mean_distance_from_Zr_to_its_4_nearest_Te_Å": [2.768, 2.77, 2.771]}, "charge_+1": {"direction": ["[1 0 -1]", null, "[1 1 0]"], "change_in_formation_energy_meV": [42, 0, 12], "the_same_at_the_conduction_band_meV": [13, 0, -25], "mean_distance_from_Zr_to_its_4_nearest_Te_Å": [2.833, 2.835, 2.838]}, "(+2/+1)_above_the_valence_band_eV": [0.801, 0.854, 0.836]}}, "run_times": ["HSE06 relaxation and search for lower states of the perfect supercell, in the DFT code (256 atoms): 171 s on one H100.", "HSE06 relaxation and search for lower states, in the DFT code, 2 runs (256 atoms): 186 to 1,020 s each on one H100.", "HSE06 relaxations and searches for lower states under strain of the perfect supercell, in the DFT code, 5 runs (256 atoms): 313 to 651 s each on one H100.", "HSE06 relaxations and searches for lower states under strain, in the DFT code, 2 runs (256 atoms): 1,371 to 5,243 s each on one H100.", "DD-r²SCAN relaxation and search for lower states of the perfect supercell, in the DFT code (256 atoms): 246 s on one H100.", "DD-r²SCAN relaxation and search for lower states, in the DFT code, 2 runs (256 atoms): 259 to 1,074 s each on one H100.", "r²SCAN relaxation and search for lower states of the perfect supercell, in the DFT code (256 atoms): 874 s on 32 vCPUs (Intel Xeon).", "r²SCAN relaxation and search for lower states, in the DFT code, 2 runs (256 atoms): 4,034 to 6,331 s each on 32 vCPUs (Intel Xeon 6975P-C, Intel Xeon Platinum 8259CL)."]}